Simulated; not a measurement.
{"formula": "ScMn2Si2", "space_group": "I4/mmm", "property": "magnetic moments under pressure", "method": {"name": "r²SCAN, from cells of slightly less and more volume with the shape and atoms relaxed, at 0 K", "program": "dft", "known_error": "In our tests of r²SCAN on three strongly magnetic metals, the net moment's fall with pressure was within 12% of the measured one in two of them, but three times too small in YFe₂, and in 29 crystals whose d ln m/d ln V was 1 or more, another meta-GGA found no magnetic order in half, and typically differed by a factor of two in the rest."}, "notes": ["r²SCAN can give V, Cr or Mn moments that are too large, or that the real metal lacks, and may then make it far too soft. In one test, on ten metals in which a third or more of the atoms were of those elements and had at least 1 μB, three bulk moduli were 24 to 43% below the measured ones, and the rest within 18%.", "The remaining notes are on the crystal's structure and ground state.", "r²SCAN can give a metal moments that are too large, or that the real one lacks, and can choose the wrong order."], "values": {"log_moment_slope_with_log_volume": 1.04, "hydrostatic_bulk_modulus_GPa": 135}, "structure": {"cell": {"a": 3.761, "c": 10.376}, "sites": [["Sc", "2a", 0, 0, 0], ["Mn", "4d", 0, 0.5, 0.25], ["Si", "4e", 0, 0, 0.387]], "relaxed_in": "r²SCAN", "starting_structure": "a calculated one from the Open Quantum Materials Database"}, "ground_state": {"method": "r²SCAN", "program": "dft", "energy_above_hull_meV_per_atom": 0, "magnetic_order": "antiferromagnetic"}, "notes_on_the_results": {"notes": ["With 2% less and more volume (steps of 0.02 in ln V), and the shape and atoms relaxed, in the same magnetic order, the pressure changes by +2.83 and −2.59 GPa, which is a bulk modulus of 135 GPa. Each 1% of volume changes a by 0.34% and c by 0.32%.", "The integral of the spin density's size, which is 1.10 μB per atom, changes by −2.08% when squeezed and by +2.09% when stretched, so d ln m/d ln V is 1.04."]}, "run_times": {"this_property": ["r²SCAN relaxation in a fixed cell, 5 runs (10 atoms, 588 k-points, spin-polarised): from 12 s (1 step) to 24 s (3 steps) on 16 vCPUs (AMD EPYC), summing to 88 s."]}}